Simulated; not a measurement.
{"formula": "GeSe2", "space_group": "I-42d", "property": "a dopant's or impurity's charge states, levels and formation energy", "of": {"defect": "Ca on Ge's site"}, "series": ["Guests on Ge's site in GeSe2 (I-42d)", "Ca on Ge's site in different crystals"], "results": {"r²SCAN+rVV10": {"method": {"name": "r²SCAN+rVV10 supercell at one k-point, searched from several starting structures in PBEsol, corrected for its size, and set against HSE06's band edges, with the energies of the states that are stable or nearly so from a larger supercell of 96 atoms", "program": "VASP 6.6.1 for the supercells and the alignment of the band edges, and our DFT code for the host's permittivities, gap in HSE06 and competing phases, with our own scripts for the search, the relaxations and the size correction", "known_error": "As it's run here, against 16 measured levels of s and p elements on a site (12 in Si or Ge), this method was 0.09 eV off on average, or 7% of the gap (34% at worst), where guessing mid-gap is 31% off. That passed our mark. It gave no value for 2 more. The tests of the method as it's run here weren't blind: the calculation, and our rules for which values count, were refined after results on those cases had been seen, though nothing was fitted to them. Formation energies were checked only for 8 interstitial 3d metals in Si, and were 0.43 eV (16%) from measured ones on average, and mostly too low.", "formation_energies": "They are VASP's, all lowered by 0.03 eV, which is our DFT code's difference from it on single points at a charge of −2, each with its own elements. That is because VASP's PAW files here are lighter."}, "values": {"host_band_gap_in_HSE06_eV": 2.38, "stable_charges": [0, -2], "further_charges_may_be_stable": true, "transition_levels": [{"charges": "0/-2", "above_valence_band_eV": 1.14, "below_conduction_band_eV": 1.24}], "formation_energy_with_fermi_level_at_valence_band_top_eV": {"0": 2.42, "-2": 4.69}, "formation_energy_with_fermi_level_in_mid_gap_eV": 2.32, "growth_for_these_energies": {"favours_the_defect": "most", "chemical_potentials_from_elements_at_0_K_eV": {"Ca": -4.65, "Ge": -0.9}, "in_equilibrium_with": ["elemental Se", "solid CaSe from the Materials Project"]}}, "bader_charges": {"method": "Bader's partition of r²SCAN+rVV10's density in our DFT code, on VASP's structures and spins, in units of e. They are usually much smaller than formal charges.", "by_the_cell's_charge": {"0": {"guest": 1.48, "atom_that_it_replaces": 1.01, "nearest_neighbours": [{"element": "Se", "count": 6, "mean_charge": -0.58, "in_the_perfect_crystal": -0.5}]}, "−2": {"guest": 1.47, "atom_that_it_replaces": 1.01, "nearest_neighbours": [{"element": "Se", "count": 4, "mean_charge": -0.79, "in_the_perfect_crystal": -0.5}]}}}, "second_code": {"method": "Our DFT code repeated the stable states in r²SCAN+rVV10 as single points on VASP's structures and spins, with its own PAW files and its own energies of the elements. It then searched each for a lower electronic state, with the spin free and the atoms held. The structures, the band edges, any change in a larger supercell and any hydrogen-like estimate are taken from the first calculation, so those aren't checked.", "levels_above_valence_band": {"(0/−2)": {"VASP_eV": 1.14, "dft_eV": 1.14, "difference_as_percent_of_the_gap": 0.0}}, "formation_energy_from_the_elements_in_mid_gap": {"VASP_eV": -1.4, "dft_eV": -1.43, "difference_as_percent": -2.2}, "search_by_charge": {"0": "It found no state more than 0.05 eV lower.", "−2": "It found no state more than 0.05 eV lower."}}, "g0w0": {"method": "Our DFT code ran G₀W₀ from r²SCAN, without spin–orbit coupling, on the host's own cell, with a k-mesh of 4×4×4, and on the defect's closed shells, with the supercell's 48 sites and one k-point. A closed shell's quasiparticle gives the level with the atoms held, and our own code corrects that for the cell's size, taking its charge as a point. VASP's energy of the relaxation that follows is added where an electron leaves, and subtracted where one arrives. A level that takes several electrons at once is the mean of its steps. These levels weren't converged in the cell's size or checked against measurements, and a d or f level can depend strongly on the functional from which G₀W₀ starts.", "host's_gap_eV": 2.7, "levels": {"(0/−2)": {"r²SCAN+rVV10's_level_as_percent_of_HSE06's_gap": 48, "G₀W₀'s_level_above_its_valence_band_eV": 1.35, "as_percent_of_its_gap": 50, "steps": [{"from_charge": 0, "to_charge": -1, "G₀W₀'s_level_with_the_atoms_held_eV": 2.74, "r²SCAN+rVV10's_relaxation_energy_eV": 1.05, "change_in_a_larger_supercell_eV": 0.02}, {"from_charge": -2, "to_charge": -1, "G₀W₀'s_level_with_the_atoms_held_eV": 0.83, "r²SCAN+rVV10's_relaxation_energy_eV": 0.12, "change_in_a_larger_supercell_eV": 0.03}]}}}}, "HSE06": {"method": {"name": "HSE06 supercell at one k-point, with the atoms relaxed from where r²SCAN+rVV10 left them after a search in PBEsol, and corrected for its size, with r²SCAN+rVV10's changes of energy in a larger supercell of 96 atoms", "program": "Our DFT code, after the semilocal runs in VASP 6.6.1, with our own scripts for the search, the relaxations and the size correction", "known_error": "As it's run here, against 18 measured levels of s and p elements on a site (13 in Si or Ge), this method was 0.08 eV off on average, or 9% of the gap (36% at worst), and mostly too high, where guessing mid-gap is 32% off. That passed our mark. The tests of the method as it's run here weren't blind: the calculation, and our rules for which values count, were refined after results on those cases had been seen, though nothing was fitted to them."}, "values": {"host_band_gap_eV": 2.45, "stable_charges": [0, -2], "further_charges_may_be_stable": true, "transition_levels": [{"charges": "0/-2", "above_valence_band_eV": 1.26, "below_conduction_band_eV": 1.18}]}}, "DD-RSH-CAM": {"method": {"name": "DD-RSH-CAM supercell at one k-point, with the atoms relaxed from where r²SCAN+rVV10 left them after a search in PBEsol, and corrected for its size, with r²SCAN+rVV10's changes of energy in a larger supercell of 96 atoms", "program": "Our DFT code, after the semilocal runs in VASP 6.6.1, with our own scripts for the search, the relaxations and the size correction", "known_error": "As it's run here, against 16 measured levels of s and p elements on a site (13 in Si or Ge), this method was 0.10 eV off on average, or 10% of the gap (42% at worst), and mostly too high, where guessing mid-gap is 31% off. That passed our mark. It gave no value for 2 more. The tests of the method as it's run here weren't blind: the calculation, and our rules for which values count, were refined after results on those cases had been seen, though nothing was fitted to them."}, "values": {"host_band_gap_eV": 2.85, "stable_charges": [0, -2], "further_charges_may_be_stable": true, "transition_levels": [{"charges": "0/-2", "above_valence_band_eV": 1.46, "below_conduction_band_eV": 1.39}]}}}, "agreement": "The functionals r²SCAN+rVV10, HSE06 and DD-RSH-CAM agree that this defect can turn negative (an acceptor level), and that it is stable at a charge of 0 and −2. A level counts here however deep it is, and needn't dope the crystal. Further charges may be stable in each. The one level that can be compared is (0/−2): r²SCAN+rVV10, HSE06 and DD-RSH-CAM put it 48%, 51% and 51% of the way up their gaps, and differ by 3% of the gap. These results aren't independent: the hybrids start from r²SCAN+rVV10's structures and spins, or from each other's, and try no other charge, and r²SCAN+rVV10 takes HSE06's band edges.", "formation_energy_from_the_elements_in_mid_gap": {"about": "The guest comes from its element at 0 K, and any atom that it replaces returns to its own, so no compound limits their chemical potentials. The Fermi level is in the middle of HSE06's gap, and each method has its own lowest charge there. The elements have r²SCAN's structures and magnetic orders in each method, but for weak moments and moves worth under 0.05 eV, and any change that r²SCAN found in a larger supercell is added in each. Unless it's noted otherwise, the r²SCAN and rev-vdW-DF2 values are VASP's, shifted by our DFT code's difference from it on single points in r²SCAN. The HSE06 value comes from the same code and supercells as its levels, with no dispersion forces. The rev-vdW-DF2 value comes from single points in VASP on r²SCAN's structures and spins, at each charge within 0.5 eV of the lowest in r²SCAN. HSE06's and rev-vdW-DF2's formation energies haven't been checked against measurements. The charge in mid-gap is −2 in r²SCAN+rVV10, 0 in HSE06, 0 in rev-vdW-DF2.", "r²SCAN+rVV10": {"program": "VASP, shifted towards our DFT code", "charge": -2, "energy_eV": -1.43}, "HSE06": {"program": "our DFT code", "charge": 0, "energy_eV": -1.13, "by_charge_with_fermi_level_at_valence_band_top_eV": {"0": -1.13, "−2": 1.4}}, "rev-vdW-DF2": {"program": "VASP, shifted towards our DFT code", "charge": 0, "energy_eV": -1.37}, "agreement": {"on_the_sign": "they agree", "spread_eV": 0.3, "spread_as_percent_of_the_mean_size": 23}}, "explaining_quantities": {"about": "These are for the first supercell, and the charges that came out stable, except those whose energy is only an estimate. Each functional relaxes from the last one's structure, and stops once it's predicted to gain under 8 meV more (16 in r²SCAN, after its first step), so distances may be a few hundredths of an Å off its own minimum, or still the last one's. One k-point can split bonds that should be equal, by as much as 6% for a soft centre in a narrow gap, and so a splitting of that size doesn't show a real distortion. A guest's move off its site may be false too. Orbitals are Kohn–Sham ones at the supercell's one k-point, which misses the band edges, and count from that functional's own valence-band top with no correction for the cell's charge, so they aren't transition levels. The nearest atoms needn't all be bonded.", "host_band_edges_on_r²SCAN+rVV10's_structure_with_the_mean_potentials_aligned": {"r²SCAN+rVV10": {"valence_band_top_eV": 0.0, "conduction_band_bottom_eV": 1.8}, "HSE06": {"valence_band_top_eV": -0.28, "conduction_band_bottom_eV": 2.09}}, "host_static_permittivity_in_r²SCAN_principal_values": [9.4, 9.4, 10.5], "r²SCAN+rVV10": {"moments_and_shares": "within VASP's atomic spheres", "nearest_atoms_of_the_replaced_atom_Å": {"Se": [2.37, 2.37, 2.37, 2.37]}, "by_charge": {"0": {"nearest_atoms_Å": {"Se": [2.76, 2.76, 2.9, 2.93, 3.08, 3.11], "Ge": [3.39, 3.4]}, "guest_off_its_site_Å": 1.98, "largest_move_of_a_host_atom_Å": 0.93, "the_cell's_moment_μB": 0, "highest_filled_orbital": {"eV": 0.23, "percent_on_the_guest": 1}, "lowest_empty_orbital": {"eV": 1.86, "percent_on_the_guest": 0}}, "-2": {"nearest_atoms_Å": {"Se": [2.79, 2.79, 2.79, 2.8]}, "guest_off_its_site_Å": 0.04, "largest_move_of_a_host_atom_Å": 0.5, "the_cell's_moment_μB": 0, "highest_filled_orbital": {"eV": 0.19, "percent_on_the_guest": 1}, "lowest_empty_orbital": {"eV": 2.12, "percent_on_the_guest": 0}}}}, "HSE06": {"moments_and_shares": "Hirshfeld's and Voronoi's, in our DFT code", "nearest_atoms_of_the_replaced_atom_Å": {"Se": [2.36, 2.36, 2.36, 2.36]}, "by_charge": {"0": {"nearest_atoms_Å": {"Se": [2.74, 2.75, 2.9, 2.92, 3.08, 3.09], "Ge": [3.39]}, "guest_off_its_site_Å": 1.95, "largest_move_of_a_host_atom_Å": 0.91, "the_cell's_moment_μB": 0, "highest_filled_orbital": {"eV": 0.23, "percent_on_the_guest": 1}, "lowest_empty_orbital": {"eV": 2.58, "percent_on_the_guest": 1}}, "-2": {"nearest_atoms_Å": {"Se": [2.77, 2.77, 2.77, 2.77]}, "guest_off_its_site_Å": 0.03, "largest_move_of_a_host_atom_Å": 0.48, "the_cell's_moment_μB": 0, "highest_filled_orbital": {"eV": 0.17, "percent_on_the_guest": 2}, "lowest_empty_orbital": {"eV": 2.79, "percent_on_the_guest": 0}}}}, "DD-RSH-CAM": {"moments_and_shares": "Hirshfeld's and Voronoi's, in our DFT code", "nearest_atoms_of_the_replaced_atom_Å": {"Se": [2.36, 2.36, 2.36, 2.36]}, "by_charge": {"0": {"nearest_atoms_Å": {"Se": [2.75, 2.75, 2.92, 2.93, 3.08, 3.09], "Ge": [3.39, 3.43]}, "guest_off_its_site_Å": 1.94, "largest_move_of_a_host_atom_Å": 0.91, "the_cell's_moment_μB": 0, "highest_filled_orbital": {"eV": 0.26, "percent_on_the_guest": 1}, "lowest_empty_orbital": {"eV": 2.97, "percent_on_the_guest": 1}}, "-2": {"nearest_atoms_Å": {"Se": [2.77, 2.77, 2.77, 2.77]}, "guest_off_its_site_Å": 0.03, "largest_move_of_a_host_atom_Å": 0.47, "the_cell's_moment_μB": 0, "highest_filled_orbital": {"eV": 0.2, "percent_on_the_guest": 2}, "lowest_empty_orbital": {"eV": 3.23, "percent_on_the_guest": 1}}}}}, "structure": {"host": {"relaxed_in": "r²SCAN+rVV10", "relaxed_by": "our DFT code", "cell": {"a": 5.793, "c": 9.642}, "sites": [["Ge", "4a", 0, 0, 0], ["Se", "8d", 0.2477, 0.25, 0.125]], "starting_structure": "a calculated one from the Materials Project"}, "defect_in_r²SCAN+rVV10": {"supercell_vectors_Å": [[-11.586, 0.0, 0.0], [0.0, -11.586, 0.0], [-5.793, -5.793, 9.642]], "the_16_nearest_atoms_from_the_guest_by_charge_Å": {"0": [["Se", 2.11, -1.63, 0.7], ["Se", -2.12, 1.62, 0.7], ["Se", 1.88, 1.29, -1.8], ["Se", -1.87, -1.31, -1.82], ["Se", -0.97, -0.79, 2.82], ["Se", 0.84, 0.81, 2.88], ["Ge", -3.34, 0.15, -0.53], ["Ge", 3.35, -0.17, -0.51], ["Se", 1.41, -1.53, -3.9], ["Se", -1.45, 1.48, -3.95], ["Se", 1.43, 4.3, 0.8], ["Se", -1.49, -4.4, 0.75], ["Se", -4.44, -1.47, 0.81], ["Se", 4.5, 1.44, 0.8], ["Ge", 0.06, -2.61, 4.12], ["Se", -1.68, 4.31, -1.63]], "-2": [["Se", 1.77, 1.77, 1.23], ["Se", 1.8, -1.8, -1.15], ["Se", -1.77, 1.78, -1.22], ["Se", -1.8, -1.76, 1.21], ["Ge", 2.96, -0.28, -2.37], ["Ge", 0.23, 2.93, 2.42], ["Ge", -2.97, 0.25, -2.39], ["Ge", -0.29, -2.98, 2.38], ["Se", 1.46, 1.26, -3.42], ["Se", 1.29, -1.5, 3.43], ["Se", -1.48, -1.33, -3.44], ["Se", -1.32, 1.43, 3.5], ["Se", -1.36, 4.31, 1.27], ["Se", 4.35, 1.32, -1.24], ["Se", -4.35, -1.35, -1.26], ["Se", 1.43, 4.33, -1.27]]}}}, "notes": {"on all the methods": ["Charges from 0 to −2 were calculated, in a supercell of 48 atoms whose images lie 11.6 Å apart. There, at one mean-value k-point, away from Γ, VASP relaxed 42 defect structures with PBEsol, and then, with r²SCAN+rVV10, the best at each charge that the defect held. A relaxation stops, often at its first step in the second functional, once it is predicted to gain under 4 meV more in the first or 8 meV in the second (16 after its first step), and that gain is counted. One that runs out of steps may have up to 50 meV left. The size correction (after Kumagai and Oba) uses a static permittivity of 9.4 to 10.5 by axis. Of the structures in PBEsol, 28 began from random distortions, at charges of 0, −1 and −2, and one of these came to no usable end. Where PBEsol left other forms near the best there, the lowest few were relaxed in r²SCAN+rVV10 too. Last, three in PBEsol began from the best structure of a nearby charge. That stage found no clearly lower state that is counted.", "At a charge of −1 and −2 at least one starting structure didn't settle, or moved atoms too far out for this cell, and is left out. No run was made at a positive charge, since the search stops where PBEsol shows no level of the defect's own for more holes, so such a state isn't ruled out.", "This Ca has no valence electron left to give once the defect's charge is −2, so at 0 the further holes are on the host's atoms.", "Only the nearest neighbours are listed, so longer bonds may be left out.", "Every value leaves out spin–orbit coupling, which in r²SCAN+rVV10 narrows the host's gap by 0.06 eV (4%).", "The host was relaxed with its symmetry kept. On a coarser k-mesh that both codes took, VASP's gap with the supercell's PAW files differs from our DFT code's in HSE06 by +0.000 eV (+0.0%), and in DD-RSH-CAM by −0.019 eV (−0.7%).", "DD-RSH-CAM's share of exact exchange comes from the electronic permittivity in r²SCAN, and wasn't made self-consistent. Fitted to the screening in the random-phase approximation on r²SCAN's bands, its inverse range is 1.19 Å⁻¹.", "The search can still miss a lower structure. In 91 settled defects of a random sample, twelve further random starting structures at each charge that they held lowered the least energy at some Fermi level by over 0.1 eV in 11, in r²SCAN's first supercell. The median of those falls was 0.4 eV (17% of the gap), and the largest 1.9 eV. Counting unstable charges too, 27 of 424 states fell by over 0.1 eV. This record's values include no such further random structures.", "To scale any error here, 0.1 eV is 4.2% of this crystal's gap in HSE06. The tests and other runs of ours that the methods' notes cite mostly used earlier builds of the programs."], "on r²SCAN+rVV10": ["Aligned by the mean electrostatic potential, HSE06's valence-band top lies 0.28 eV below r²SCAN+rVV10's, and its conduction-band bottom 0.29 eV above r²SCAN+rVV10's, whose gap is 1.80 eV with the supercell's settings. Unless it is said below, a deep level stays put while those edges move, so its depth changes by that edge's shift.", "With r²SCAN+rVV10, VASP also relaxed the states that are stable or nearly so in a larger supercell, of 96 atoms whose images lie 15.1 Å apart, and corrected them likewise. That changed their energies by −0.07 eV at 0, −0.05 eV at −1, −0.02 eV at −1 with the hole trapped and −0.02 eV at −2. The results include those changes, while the structures and the relaxation that follows a capture are the first cell's. Any other charge takes the change of the nearest one that was repeated without a trapped carrier. Counting from the valence-band top, the first cell alone gave (0/−2) at 1.11 eV.", "The level (0/−2) takes more than one electron at once, but there the charge −1 lies 0.07 eV higher with its hole self-trapped (and its self-interaction taken out), so near that a negative U isn't shown.", "At a charge of −2, it has 4 Se at 2.79 Å, where Ge had 4 Se at 2.37 Å. At a charge of 0, it has 6 Se at 2.76 to 3.11 Å, where Ge had 4 Se at 2.37 Å, and lies 2.0 Å off the site, and 3 Se atoms have moved 0.7 to 0.9 Å off their sites, and two Se have formed a bond of 2.42 Å.", "The following capture's numbers are only for information, and aren't settled, since one of its two states is never stable. At a charge of −1 the defect can capture an electron from the conduction-band bottom, which frees 1.31 eV. The atoms then move, by 8.1 amu^½ Å in mass-weighted distance, and give 0.48 eV to phonons, so the emission peaks at 0.83 eV. Of that relaxation, 0.07 eV is the correction for the cell's size, mostly for the ions' polarisation beyond it. The motion and its forces are only those within the cell. By the forces that set off that motion, the phonons' mean energy is 22 meV, and so the Huang–Rhys factor is 22. That makes the band 0.24 eV wide at half its height in the cold, and 0.38 eV at 300 K. The two states' parabolas cross 0.36 eV up, which is the classical barrier to capture without light. Any error in HSE06's gap passes into these energies. This capture is at the level (−1/−2), 1.07 eV above the valence-band top and 1.31 eV below the conduction-band bottom. That isn't among the levels above, since the state at a charge of −1 misses being stable by 0.07 eV where it comes nearest. In that state the hole traps itself. It is shared by two Se, which close from 3.72 to 3.19 Å and hold 47% and 26% of its orbital.", "With the Fermi level at the valence-band top, the formation energy is 3.63 eV at a charge of −1. By these runs that charge is never stable.", "With the Fermi level less than 0.03 eV below the conduction-band bottom its energy is below zero, so it would form until it had pushed the Fermi level back.", "The supercell's shape and volume were held, and the strain around this Ca reaches its images, so the formation energies may be too high or too low.", "The chemical potentials rest on energies at 0 K in r²SCAN+rVV10, by our DFT code, of the elements, the host and any competing phases, each relaxed within its symmetry and searched for lower magnetic states in small cells. Those phases were picked from lists of known and predicted crystals by earlier calculations and learned potentials' estimates, so one may have been missed. Unmeasured cells that seem to be only the host with a little of the guest weren't counted.", "At a charge of 0 it has moved so far that it is really an interstitial beside a vacancy."], "on HSE06": ["Our DFT code then relaxed the perfect cell and four of the defect's structures in HSE06, on the same lattice but without dispersion forces. The perfect cell's atoms moved by up to 0.02 Å, which gained 0.05 eV, and the defect's structures were given the same moves beforehand. The valence-band top and the gap of 2.44 eV are HSE06's by our DFT code for the crystal's own cell, whose atoms were relaxed likewise, but on a k-mesh and with its symmetry kept. That widened the gap by 0.07 eV.", "At each structure's end our DFT code searched for a lower electronic state, with the net spin free. The atoms were held in that search, so it can miss a state that is lower only once they have moved. For the states that count it found none more than 0.03 eV lower.", "With r²SCAN+rVV10, VASP also relaxed the states that are stable or nearly so in a larger supercell, of 96 atoms whose images lie 15.1 Å apart, and corrected them likewise. That changed their energies by −0.07 eV at 0, −0.02 eV at −1 and −0.02 eV at −2. HSE06 wasn't run in that cell, and its energies at those charges are given the same changes. Any other charge takes the change of the nearest one that was repeated without a trapped carrier. Where its own hole is spread and not trapped, that state takes the change of the one without it.", "As the Fermi level rises through the gap, the defect's charge goes from 0 to −2. (0/−2) lies 1.26 eV above the valence-band top and 1.18 eV below the conduction-band bottom. It takes more than one electron at once (negative U), and there the charge −1 lies 0.34 eV higher. No positive state was found to be stable in the gap.", "Counting from the valence-band top, the study from r²SCAN+rVV10's energies, in HSE06's gap of 2.38 eV on r²SCAN's structure, has (0/−2) at 1.14 eV.", "At a charge of −2, it has 4 Se at 2.77 Å, where Ge had 4 Se at 2.36 Å. At a charge of 0, it has 6 Se at 2.74 to 3.09 Å, where Ge had 4 Se at 2.36 Å, and lies 1.9 Å off the site, and 4 Se atoms have moved 0.7 to 0.9 Å off their sites, and two Se have formed a bond of 2.37 Å.", "The defect's own relaxation in HSE06 gained 0.04 eV at 0, 0.03 eV at −1 and 0.02 eV at −2.", "The following capture's numbers are only for information, and aren't settled, since one of its two states isn't counted as stable. At a charge of −1 the defect can capture an electron from the conduction-band bottom, which frees 1.52 eV. The atoms then move, by 8.4 amu^½ Å in mass-weighted distance, and give 0.57 eV to phonons, so the emission peaks at 0.95 eV. Of that relaxation, 0.04 eV is the correction for the cell's size, mostly for the ions' polarisation beyond it. The motion and its forces are only those within the cell. By the forces that set off that motion, the phonons' mean energy is 22 meV, and so the Huang–Rhys factor is 26. That makes the band 0.27 eV wide at half its height in the cold, and 0.42 eV at 300 K. The two states' parabolas cross 0.39 eV up, which is the classical barrier to capture without light. Any error in HSE06's gap passes into these energies. This capture is at the level (−1/−2), 0.93 eV above the valence-band top and 1.52 eV below the conduction-band bottom. That isn't among the levels above, since the state at a charge of −1 misses being stable by 0.34 eV where it comes nearest. In that state, with one unpaired electron and 76% of the atoms' spin on two Se, it has 4 Se at 2.75 to 2.88 Å, where Ge had 4 Se at 2.36 Å, and lies 0.4 Å off the site, and one Se atom has moved 0.8 Å away from the defect's site.", "HSE06 often makes so wide a gap too narrow, by a few tenths of an eV or, in the widest, by over 2 eV, so levels may lie further from one edge or both than is given, and one just inside the true gap may be missed."], "on DD-RSH-CAM": ["Our DFT code then relaxed the perfect cell and four of the defect's structures in DD-RSH-CAM, on the same lattice but without dispersion forces. The perfect cell's atoms moved by up to 0.02 Å, which gained 0.07 eV, and the defect's structures were given the same moves beforehand. The valence-band top and the gap of 2.85 eV are DD-RSH-CAM's by our DFT code for the crystal's own cell, whose atoms were relaxed likewise, but on a k-mesh and with its symmetry kept. That widened the gap by 0.09 eV. DD-RSH-CAM's share of exact exchange falls from 100% at short range to 14% at long range, which is the inverse of the crystal's electronic permittivity, and is half way between at 0.4 Å.", "At each structure's end our DFT code searched for a lower electronic state, with the net spin free. The atoms were held in that search, so it can miss a state that is lower only once they have moved. For the states that count it found none more than 0.03 eV lower.", "With r²SCAN+rVV10, VASP also relaxed the states that are stable or nearly so in a larger supercell, of 96 atoms whose images lie 15.1 Å apart, and corrected them likewise. That changed their energies by −0.07 eV at 0, −0.02 eV at −1 and −0.02 eV at −2. DD-RSH-CAM wasn't run in that cell, and its energies at those charges are given the same changes. Any other charge takes the change of the nearest one that was repeated without a trapped carrier. Where its own hole is spread and not trapped, that state takes the change of the one without it.", "As the Fermi level rises through the gap, the defect's charge goes from 0 to −2. (0/−2) lies 1.46 eV above the valence-band top and 1.39 eV below the conduction-band bottom. It takes more than one electron at once (negative U), and there the charge −1 lies 0.34 eV higher. No positive state was found to be stable in the gap.", "Counting from the valence-band top, the study from r²SCAN+rVV10's energies, in HSE06's gap of 2.4 eV, has (0/−2) at 1.14 eV. That puts (0/−2) 1.24 eV below HSE06's conduction-band bottom.", "At a charge of −2, it has 4 Se at 2.77 Å, where Ge had 4 Se at 2.36 Å. At a charge of 0, it has 6 Se at 2.75 to 3.09 Å, where Ge had 4 Se at 2.36 Å, and lies 1.9 Å off the site, and 4 Se atoms have moved 0.7 to 0.9 Å off their sites, and two Se have formed a bond of 2.36 Å.", "The defect's own relaxation in DD-RSH-CAM gained 0.04 eV at 0, 0.02 eV at −1 and 0.02 eV at −2.", "The following capture's numbers are only for information, and aren't settled, since one of its two states isn't counted as stable. At a charge of −1 the defect can capture an electron from the conduction-band bottom, which frees 1.73 eV. The atoms then move, by 8.4 amu^½ Å in mass-weighted distance, and give 0.59 eV to phonons, so the emission peaks at 1.15 eV. Of that relaxation, 0.04 eV is the correction for the cell's size, mostly for the ions' polarisation beyond it. The motion and its forces are only those within the cell. By the forces that set off that motion, the phonons' mean energy is 23 meV, and so the Huang–Rhys factor is 26. That makes the band 0.27 eV wide at half its height in the cold, and 0.42 eV at 300 K. The two states' parabolas cross 0.56 eV up, which is the classical barrier to capture without light. Any error in DD-RSH-CAM's gap passes into these energies. This capture is at the level (−1/−2), 1.12 eV above the valence-band top and 1.73 eV below the conduction-band bottom. That isn't among the levels above, since the state at a charge of −1 misses being stable by 0.34 eV where it comes nearest. In that state, with one unpaired electron and 78% of the atoms' spin on two Se, it has 4 Se at 2.75 to 2.89 Å, where Ge had 4 Se at 2.36 Å, and lies 0.4 Å off the site, and one Se atom has moved 0.8 Å away from the defect's site."]}, "run_times": ["HSE06 single point, with a search for lower states, in our DFT code, 2 runs (48 atoms): 131 to 146 s each on 8 vCPUs (AMD EPYC).", "HSE06 relaxation, with a search for lower states, in our DFT code, 5 runs (48 atoms): 101 to 1,044 s each on 8 vCPUs (AMD EPYC, Intel Xeon).", "HSE06 band edges of the host in our DFT code (6 atoms): 10 s on 16 vCPUs (AMD EPYC).", "HSE06 relaxation of the host's own cell in our DFT code (6 atoms): 11 s on 8 vCPUs (AMD EPYC).", "HSE06 band edges of the host in our DFT code (6 atoms): 81 s on 8 vCPUs (Intel Xeon).", "DD-RSH-CAM single point, with a search for lower states, in our DFT code, 2 runs (48 atoms): 196 to 204 s each on 8 vCPUs (AMD EPYC).", "DD-RSH-CAM relaxation, with a search for lower states, in our DFT code, 5 runs (48 atoms): 168 to 1,926 s each on 8 vCPUs (AMD EPYC, Intel Xeon).", "DD-RSH-CAM band edges of the host in our DFT code (6 atoms): 13 s on 16 vCPUs (AMD EPYC).", "DD-RSH-CAM relaxation of the host's own cell in our DFT code (6 atoms): 17 s on 8 vCPUs (AMD EPYC).", "DD-RSH-CAM band edges of the host in our DFT code (6 atoms): 32 s on 8 vCPUs (Intel Xeon).", "HSE06 single point of a reference in our DFT code, 2 runs (1 to 2 atoms): 12 to 16 s each on 8 vCPUs (AMD EPYC).", "r²SCAN+rVV10 single point, with a search for lower states, in our DFT code, 3 runs (48 atoms): 47 to 94 s each on 8 vCPUs (AMD EPYC, Intel Xeon).", "r²SCAN+rVV10 single point of a reference in our DFT code, 2 runs (1 to 2 atoms): 3 to 4 s each on 8 vCPUs (AMD EPYC).", "G₀W₀ of the host in our DFT code (6 atoms): 13 s on 16 vCPUs (AMD EPYC).", "G₀W₀ of a doped supercell in our DFT code, 2 runs (48 atoms): 218 to 265 s each on 16 vCPUs (Intel Xeon)."]}